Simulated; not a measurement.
{"formula": "YAuGe", "space_group": "P6_3mc", "property": "sound speeds, the Debye temperature, and rough estimates of the thermal conductivity", "method": {"name": "Christoffel's equation for sound, starting from the crystal as relaxed in PBE+D3", "program": "dft", "run_in": "PBE+D3", "by_quantity": ["Debye temperature, longitudinal speed of sound, transverse speed of sound: PBE+D3, from the elastic constants"], "in_general": "The elastic constants, from strained cells in the ground state's own method, give the speeds and the Debye temperature. Cahill's model gives the conductivity of a glass, and Slack's formula a rough one for the crystal, with no scattering calculated and the anharmonicity guessed from Poisson's ratio. In our test on 51 measured crystals, with r²SCAN's elastic constants, Slack's was typically off by a factor of 2.6, either way. The ground state's own program gives the stresses. Our own scripts fit the elastic constants to them, and apply the published formulas."}, "values": {"longitudinal_sound_speed_of_a_polycrystal_in_km/s": 4.21, "shear_sound_speed_of_a_polycrystal_in_km/s": 2.33, "Debye_mean_of_the_sound_speeds_in_km/s": 2.59, "highest_sound_speed_in_any_direction_in_km/s": 4.4, "lowest_sound_speed_in_any_direction_in_km/s": 2.18, "acoustic_impedance_of_a_polycrystal_in_MRayl": 40.9, "Debye_temperature_from_the_elastic_constants_in_K": 282, "least_lattice_thermal_conductivity_at_300_K_by_Cahill's_model_in_W/(m_K)": 0.62, "lattice_thermal_conductivity_at_300_K_by_Slack's_formula_in_W/(m_K)": null}, "structure": {"cell": {"a": 4.432, "c": 7.2}, "sites": [["Y", "2a", 0, 0, 0], ["Au", "2b", "1/3", "2/3", 0.213], ["Ge", "2b", "1/3", "2/3", 0.793]], "relaxed_in": "PBE+D3", "starting_structure": "a measured one from the Crystallography Open Database"}, "notes_on_the_results": {"notes": ["Sound, from the elastic constants by the DFT code's PBE+D3: in a polycrystal 4.21 km/s lengthwise and 2.33 in shear, from a bulk modulus of 102 GPa, a shear modulus of 52.8 GPa and a density of 9.72 g/cm³. Its acoustic impedance is 40.9 MRayl.", "The three waves' speeds in km/s are 4.40, 2.54 and 2.18 along a; 3.69, 2.54 and 2.54 along c. Over all directions they range from 2.18 to 4.40.", "Debye temperature: 282 K, from a mean speed of 2.59 km/s, which is over the single crystal's directions and weights the slowest waves most.", "Cahill's model gives 0.62 W/(m K) at 300 K for the conductivity that its lattice would have as a glass, which is roughly the least that it could have.", "In PBE+D3 it is a metal, whose electrons carry and scatter heat, so Slack's estimate is left out."]}, "run_times": {"this_calculation": ["PBE+D3 relaxation in a fixed cell for the elastic constants, 4 runs (6 atoms, 2,250 k-points): from 9 s (3 steps) to 76 s (7 steps) on 16 vCPUs (AMD EPYC), summing to 2.6 min."]}}